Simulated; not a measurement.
{"formula": "Ge3Sb2O9", "space_group": "P6_3/m", "property": "Raman spectrum", "method": {"name": "harmonic modes at Γ, from force constants by displacements in r²SCAN+rVV10, and Born charges and Raman tensors by perturbation theory in r²SCAN, with Placzek's formula for a powder's areas at 532 nm and 300 K, off resonance", "program": "The DFT code, with our own scripts for the modes, their symmetries and their areas", "known_error": "In our tests on 40 insulators, half of 110 measured Raman lines were met within 1.4%, and nine in ten within 7%; the line of largest area was the one that is measured strongest in 8 of 10 crystals (whose spectra we took from memory), and no efficiency was set against a measured one."}, "notes": ["Strongest means of largest area. Widths aren't calculated, and a narrow line may stand taller.", "Only a few kinds of bond are examined in naming a mode's motion, so it may also stretch others.", "The values leave out spin–orbit coupling.", "The remaining notes are on the crystal's structure and ground state.", "The gap in r²SCAN+rVV10 is typically 20 to 30% too narrow, by our tests."], "caution": "Some of these results are doubtful; see the notes after them.", "values": {"lines_allowed_by_symmetry": 22, "strongest_line_cm-1": 189, "strongest_line_percent_of_area": 22, "strongest_line_efficiency_1e-9_per_cm_per_sr": 320, "total_efficiency_1e-9_per_cm_per_sr": 1400, "lines": [{"frequency_cm-1": 69, "symmetry": "E2g", "area_percent_of_strongest": 40, "kinetic_energy_and_motion": "Sb 39%, Ge 37%, O 24%; shifts Ge₃O₉ groups"}, {"frequency_cm-1": 69, "symmetry": "E1g", "area_percent_of_strongest": 82, "kinetic_energy_and_motion": "O 77%; turns Ge₃O₉ groups"}, {"frequency_cm-1": 102, "symmetry": "E1g", "area_percent_of_strongest": 59, "kinetic_energy_and_motion": "Sb 62%, Ge 21%, O 17%"}, {"frequency_cm-1": 125, "symmetry": "Ag", "area_percent_of_strongest": 5, "kinetic_energy_and_motion": "Ge 56%, Sb 26%, O 18%; turns Ge₃O₉ groups"}, {"frequency_cm-1": 148, "symmetry": "E2g", "area_percent_of_strongest": 8, "kinetic_energy_and_motion": "Ge 42%, Sb 31%, O 27%"}, {"frequency_cm-1": 173, "symmetry": "E1g", "area_percent_of_strongest": 4, "kinetic_energy_and_motion": "O 86%; bends Ge₃O₉ groups"}, {"frequency_cm-1": 189, "symmetry": "Ag", "area_percent_of_strongest": 100, "kinetic_energy_and_motion": "Sb 65%, Ge 28%"}, {"frequency_cm-1": 215, "symmetry": "E2g", "area_percent_of_strongest": 7, "kinetic_energy_and_motion": "O 55%, Ge 34%; bends Ge₃O₉ groups"}, {"frequency_cm-1": 227, "symmetry": "Ag", "area_percent_of_strongest": 3, "kinetic_energy_and_motion": "O 79%, Ge 21%; bends Ge₃O₉ groups"}, {"frequency_cm-1": 256, "symmetry": "E2g", "area_percent_of_strongest": 2, "kinetic_energy_and_motion": "O 65%, Ge 28%; bends Ge₃O₉ groups"}, {"frequency_cm-1": 276, "symmetry": "E1g", "area_percent_of_strongest": 3, "kinetic_energy_and_motion": "O 64%, Ge 31%; bends Ge₃O₉ groups"}, {"frequency_cm-1": 374, "symmetry": "Ag", "area_percent_of_strongest": 5, "kinetic_energy_and_motion": "Ge 63%, O 31%; bends Ge₃O₉ groups"}, {"frequency_cm-1": 401, "symmetry": "E2g", "area_percent_of_strongest": 8, "kinetic_energy_and_motion": "O 85%; bends Ge₃O₉ groups"}, {"frequency_cm-1": 416, "symmetry": "Ag", "area_percent_of_strongest": 83, "kinetic_energy_and_motion": "O 92%; bends Ge₃O₉ groups"}, {"frequency_cm-1": 423, "symmetry": "E1g", "area_percent_of_strongest": 9, "kinetic_energy_and_motion": "O 68%, Ge 19%; bends Ge₃O₉ groups"}, {"frequency_cm-1": 514, "symmetry": "Ag", "area_percent_of_strongest": 21, "kinetic_energy_and_motion": "O 90%; stretches Ge–O symmetrically"}, {"frequency_cm-1": 541, "symmetry": "E2g", "area_percent_of_strongest": "<1", "kinetic_energy_and_motion": "O 58%, Ge 41%; stretches Ge–O"}, {"frequency_cm-1": 794, "symmetry": "E2g", "area_percent_of_strongest": "<1", "kinetic_energy_and_motion": "O 89%; stretches Ge–O"}, {"frequency_cm-1": 800, "symmetry": "E1g", "area_percent_of_strongest": 1, "kinetic_energy_and_motion": "O 88%; stretches Ge–O antisymmetrically"}, {"frequency_cm-1": 835, "symmetry": "Ag", "area_percent_of_strongest": 2, "kinetic_energy_and_motion": "O 91%; stretches Ge–O antisymmetrically"}, {"frequency_cm-1": 881, "symmetry": "Ag", "area_percent_of_strongest": 4, "kinetic_energy_and_motion": "O 92%; stretches Ge–O"}, {"frequency_cm-1": 909, "symmetry": "E2g", "area_percent_of_strongest": "<1", "kinetic_energy_and_motion": "O 97%; stretches Ge–O"}], "optical_modes_by_where_symmetry_allows_them": {"Raman": "8Ag + 6E1g + 8E2g", "infrared": "5Au + 7E1u", "neither Raman nor infrared": "6Bg + 8Bu + 6E2u"}, "mean_electronic_permittivity": 3.55}, "structure": {"cell": {"a": 7.061, "c": 9.54}, "sites": [["Ge", "6h", 0.0815, 0.29, 0.25], ["Sb", "4f", "1/3", "2/3", 0.5184], ["O", "6h", 0.2649, 0.1917, 0.25], ["O", "12i", 0.0976, 0.433, 0.0985]], "relaxed_in": "r²SCAN+rVV10", "starting_structure": "a measured one from the Crystallography Open Database"}, "ground_state": {"method": "r²SCAN+rVV10", "program": "dft", "energy_above_hull_meV_per_atom": 54, "magnetic_order": "none"}, "notes_on_the_results": {"notes": ["The line at 416 cm⁻¹ is 83% as strong as the strongest, so a small error could make them change places.", "In the vibration at 189 cm⁻¹, with the largest move of an atom taken as 0.1 Å, the first-order changes of length include +0.01 to +0.02 Å for Ge–O (1.73 to 1.76 Å long, and changing most at 1.75) and +0.04 Å for Sb–O (2.00 Å long).", "For the three strongest lines, the sites with at least 15% of the kinetic energy are: Sb (65%) and Ge (28%) in the Ag line at 189 cm⁻¹; O2 (90%) in the Ag line at 416 cm⁻¹; O2 (77%) in the E1g line at 69 cm⁻¹. An element's sites are numbered in the structure's order.", "In its harmonic spectrum, by frozen waves, a mode at Γ or on the zone's boundary is too soft, beside the calculation's noise, to be sure of its frequency or that it's real."]}, "run_times": {"this_property": ["r²SCAN+rVV10 finite-difference Γ-point phonons with their ground state (28 atoms, 48 k-points): 2.8 min on 16 vCPUs (AMD EPYC).", "r²SCAN DFPT permittivity and Born charges with their ground state (28 atoms, 48 k-points, further k-points of its own for the field's response): 24 s on 16 vCPUs (AMD EPYC).", "r²SCAN DFPT Raman tensors and χ⁽²⁾ with their ground state (28 atoms, 18 k-points, 48-point k-mesh for the density and further k-points of its own for the field's response): 91 s on 16 vCPUs (AMD EPYC).", "Together these used 76 vCPU-minutes."]}}